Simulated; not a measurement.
{"formula": "Er2SiO5", "space_group": "P2_1/c", "property": "electric field gradients and quadrupole couplings", "method": {"name": "r²SCAN", "program": "our DFT code", "known_error": "In our tests on 74 crystals, 83 quadrupole couplings of various elements lay typically 10% from the measured ones, and within 25% four times in five, though small ones can be far off."}, "notes": ["The gradients are for atoms at rest. Vzz is the tensor's principal value of largest size. A coupling is the size of eQVzz/h, for the isotope's tabulated quadrupole moment Q (Stone, IAEA, INDC(NDS)-0833, 2021). A site's number counts its element's sites in the structure's order.", "Any hyperfine field from the 4f moments of Er is left out.", "The remaining notes are on the crystal's structure and ground state.", "A real form can lie above another if it is made at high pressure or temperature. DFT can also misrank two forms, as r²SCAN puts rutile above anatase, and hcp Co above bcc.", "Er is calculated as trivalent, with its 4f electrons held in the core, so their moment and levels are left out. Its PAW file is pslibrary's, regenerated with an added f projector that was set by agreement with VASP.", "The gap in r²SCAN is usually too narrow, but the 4f levels that are left out, above all Pr's and Tb's, can really lie inside a wide gap, and make the real one narrower still."], "caution": "Some of these results are doubtful; see the notes after them.", "structure": {"cell": {"a": 8.989, "b": 6.757, "c": 6.625, "beta": 105.17}, "sites": [["Er", "4e", 0.0292, 0.1242, 0.2318], ["Er", "4e", 0.371, 0.1389, 0.0495], ["Si", "4e", 0.2992, 0.5905, 0.0224], ["O", "4e", 0.1131, 0.1187, 0.9365], ["O", "4e", 0.114, 0.6371, 0.9894], ["O", "4e", 0.2905, 0.0704, 0.3314], ["O", "4e", 0.3734, 0.0536, 0.7189], ["O", "4e", 0.3953, 0.7124, 0.5151]], "relaxed_in": "r²SCAN", "starting_structure": "a measured one from the Crystallography Open Database"}, "values": {"sites": {"Er1": {"Vzz_1e21_V_per_m2": null}, "Er2": {"Vzz_1e21_V_per_m2": null}, "Si": {"Vzz_1e21_V_per_m2": 2.98, "asymmetry": 0.83}, "O1": {"Vzz_1e21_V_per_m2": 1.13, "asymmetry": 0.69, "Vzz_axis": "at 43° to its shortest bond (to Er)", "isotope": "17O", "quadrupole_coupling_size_MHz": 0.7, "highest_NQR_line_MHz": 0.195}, "O2": {"Vzz_1e21_V_per_m2": 3.59, "asymmetry": 0.69, "Vzz_axis": "at 14° to its shortest bond (to Si)", "isotope": "17O", "quadrupole_coupling_size_MHz": 2.22, "highest_NQR_line_MHz": 0.618}, "O3": {"Vzz_1e21_V_per_m2": 3.62, "asymmetry": 0.18, "Vzz_axis": "at 12° to its shortest bond (to Si)", "isotope": "17O", "quadrupole_coupling_size_MHz": 2.24, "highest_NQR_line_MHz": 0.667}, "O4": {"Vzz_1e21_V_per_m2": 3.91, "asymmetry": 0.52, "Vzz_axis": "towards a neighbouring Si", "isotope": "17O", "quadrupole_coupling_size_MHz": 2.42, "highest_NQR_line_MHz": 0.692}, "O5": {"Vzz_1e21_V_per_m2": 5.11, "asymmetry": 0.6, "Vzz_axis": "towards a neighbouring Si", "isotope": "17O", "quadrupole_coupling_size_MHz": 3.16, "highest_NQR_line_MHz": 0.893}}}, "ground_state": {"method": "r²SCAN", "program": "our DFT code", "energy_above_hull_meV_per_atom": 14, "magnetic_order_without_4f_moments": "none"}, "notes_on_the_results": {"notes": ["In 10²¹ V/m², Vzz comes out as −24.7 (asymmetry 0.27) at Er1 and −20.4 (asymmetry 0.65) at Er2. That isn't given as a value, since the 4f electrons are frozen as a round shell, which leaves out their own gradient.", "By Löwdin's projections, O3's p orbital along the axis of Vzz holds 1.64 electrons, and the two across it 1.73 each on average; O4's p orbital along the axis of Vzz holds 1.63 electrons, and the two across it 1.74 each on average; O5's p orbital along the axis of Vzz holds 1.62 electrons, and the two across it 1.75 each on average. These counts move charge from anions to cations, so they compare only between sites with like neighbours, and to about 0.03 electron. In our tests an imbalance of under 0.2 electron followed the gradient poorly.", "Where the asymmetry is near 1, Vzz's sign and axis say little.", "The remaining notes are on the crystal's structure and ground state.", "The crystal lies 14 meV per atom above another structure of this formula, one from the Materials Project in space group C2/c."]}, "run_times": {"this_property": ["Our DFT code, r²SCAN single point with electric field gradients (32 atoms, 96 k-points): 12 s on 16 vCPUs (AMD EPYC).", "Our DFT code, r²SCAN single point (32 atoms, 96 k-points): 24 s on 16 vCPUs (AMD EPYC).", "Together these used 9.6 vCPU-minutes."]}}